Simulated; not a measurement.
{"formula": "Fe2GaSi", "space_group": "P4/mmm", "property": "Bader charges", "method": {"name": "r²SCAN, with Bader's analysis of the density", "program": "our DFT code", "known_error": "In our tests on over 100 crystals, our DFT code's and VASP's mean charges of an element differed by 0.01 e in the median, and by about 0.3 e at most, in perchlorates, where our DFT code's match a calculation with all the electrons."}, "notes": ["A Bader charge is not an oxidation state: in a salt it's usually smaller, and in an alloy it also counts how the atoms share the space.", "Our own script averages the atoms' charges, and gives any maximum of the density on a bond between two like atoms of a non-metal or metalloid to those atoms.", "Electrons between the atoms, as in an electride, count as an atom's unless the density has a maximum there.", "The remaining notes are on the crystal's structure and ground state.", "r²SCAN puts the magnetic metals Cr, Fe and Co too low in energy beside many of their compounds, so one that has been made can seem unstable, most of all where that element is among its competing phases."], "caution": "The crystal's structure or ground state is in some doubt; see the notes after the results.", "structure": {"cell": {"a": 2.771, "c": 5.665}, "sites": [["Fe", "2g", 0, 0, 0.2667], ["Ga", "1c", 0.5, 0.5, 0], ["Si", "1d", 0.5, 0.5, 0.5]], "relaxed_in": "r²SCAN", "starting_structure": "a calculated one from the Alexandria database"}, "values": {"mean_charges_e": {"Fe": -0.38, "Ga": 0.3, "Si": 0.47}, "mean_basin_volumes_Å3": {"Fe": 11.2, "Ga": 11.1, "Si": 10.0}}, "ground_state": {"method": "r²SCAN", "program": "our DFT code", "energy_above_hull_meV_per_atom": 141, "magnetic_order": "ferromagnetic", "kind_of_order_is_decided_in_this_method": false}, "notes_on_the_results": {"notes": ["The remaining notes are on the crystal's structure and ground state.", "The magnetic order is undecided, since the lowest states are too close to rank with confidence. DFT often gives a metal weak moments that the real one lacks, so this one's may not be real."]}, "run_times": {"this_property": ["Our DFT code, r²SCAN single point with Bader charges (4 atoms, 4,624 k-points, spin-polarised): 85 s on 4 vCPUs (AMD EPYC)."]}}